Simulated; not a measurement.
{"formula": "NiB4O7", "space_group": "Cmcm", "property": "magnetic ordering temperature, exchange couplings and magnons", "method": {"name": "r²SCAN+U (U = 2.4 eV on Ni) fit to collinear orders' energies, with a classical Monte Carlo", "program": "The DFT code and UppASD 6.0.2", "known_error": "On oxides and fluorides with a U it was mostly too low, and came within a quarter of the measured ordering temperature for 7 of 9 in our first test but only 1 of 11 in a second, where it gave 0.1 to 2 times the measured one, and it was far too high for a ferromagnetic iodide."}, "notes": ["These values belong to the calculated collinear order, which may well not be the real one, and another order would have others.", "The couplings are from the energies of collinear orders, with the relaxed crystal held. 16 runs were made, in cells of up to 48 atoms. The k-meshes have 32 to 75 points.", "The model leaves out anisotropy, which can hold a collinear order against a small gain.", "The Curie–Weiss temperature is much rougher than an ordering temperature, and can have the wrong sign where couplings compete.", "A coupling's neighbours are the number of such pairs that an atom of its first site has, on average.", "With the same couplings, quantum spins S would have mean-field and Curie–Weiss temperatures (S + 1)/S times as large as these classical ones.", "With a U the couplings and magnons may still be too strong. Classical spins order too low, which can hide that in the temperature.", "The remaining notes are on the crystal's structure and ground state.", "In our tests on oxides of divalent Mn or Ni, the gap in r²SCAN with a U was mostly too narrow, by up to 1.8 eV.", "r²SCAN+U can choose the wrong magnetic order, or give one to a crystal that really has none."], "caution": "Some of these results are doubtful; see the notes after them.", "structure": {"cell": {"a": 10.855, "b": 6.361, "c": 5.181}, "sites": [["Ni", "4c", 0, 0.243, 0.25], ["B", "8e", 0.2017, 0, 0], ["B", "8g", 0.1159, 0.6846, 0.25], ["O", "4c", 0, 0.5675, 0.25], ["O", "8g", 0.2221, 0.5227, 0.25], ["O", "16h", 0.1266, 0.1859, 0.5229]], "relaxed_in": "r²SCAN+U (U = 2.4 eV on Ni)", "starting_structure": "a calculated one from the Materials Project"}, "values": {"neel_temperature_K": 1.1, "mean_field_temperature_K": 8.5, "curie_weiss_temperature_K": -9.3, "model_keeps_the_order": false, "magnon_bandwidth_meV": null, "mean_spins_with_what_they_induce_μB": {"Ni": 2.0}, "chief_couplings": [{"pair": "Ni–Ni", "distance_Å": 4.03, "neighbours": 2, "spins": "half opposed", "J_meV": -0.19}, {"pair": "Ni–Ni", "distance_Å": 4.17, "neighbours": 2, "spins": "half opposed", "J_meV": 0.1}, {"pair": "Ni–Ni", "distance_Å": 5.18, "neighbours": 2, "spins": "opposed", "J_meV": -1.08}, {"pair": "Ni–Ni", "distance_Å": 6.01, "neighbours": 4, "spins": "half opposed", "J_meV": 0.0}, {"pair": "Ni–Ni", "distance_Å": 6.29, "neighbours": 4, "spins": "half opposed", "J_meV": -0.01}, {"pair": "Ni–Ni", "distance_Å": 6.36, "neighbours": 2, "spins": "opposed", "J_meV": -0.01}, {"pair": "Ni–Ni", "distance_Å": 8.15, "neighbours": 8, "spins": "half opposed", "J_meV": 0.0}]}, "ground_state": {"method": "r²SCAN+U", "program": "dft", "energy_above_hull_meV_per_atom": 5, "magnetic_order": "antiferromagnetic"}, "notes_on_the_results": {"notes": ["They are fitted to E = −Σ J e·e over pairs of unit vectors, so a positive J favours parallel spins. There are 7 couplings, out to 8.1 Å, which take in those of longer bonds. The fit misses the energies by 0.00 meV per spin, where those energies span 2.4 meV per spin.", "All of one atom's couplings add up to: Ni +2.18 meV. In such a sum each counts as positive where it favours this order. In the model, parallel spins lie 2.3 meV per spin above this order, with the structure held.", "Cooled in UppASD, the model ends in a spiral or canted state, 0.01 meV per spin below this order. That gain is 0.8% of the cooled state's energy. In that state the Ni–Ni pairs at 4.03 Å that are parallel in this order have a mean cosine of −0.06, and the Ni–Ni pairs at 4.03 Å that are opposed in this order have a mean cosine of −0.04.", "In a classical Monte Carlo (UppASD) the cooled state orders at 1.1 K, against 8.5 K in mean field. That state isn't the collinear order that was calculated, but is nearly level with it and has no net moment either, so its temperatures are taken for the crystal's. Its layers or chains are hardly coupled, or their couplings cancel, and a lone layer or chain of such spins never quite orders. So the Monte Carlo's figure is only an estimate: the temperature at which the order spreads across the finite sample that was simulated, or across one of its layers. Whether and where the real crystal orders would depend on its anisotropy and on quantum fluctuations, which are left out.", "The remaining notes are on the crystal's structure and ground state.", "The crystal lies 5 meV per atom above another structure of this formula, one from OQMD in space group P6_522."]}, "run_times": {"this_property": ["r²SCAN+U single point, 14 runs (48 atoms, spin-polarised): from 11 s (36 k-points) to 51 s (32 k-points) on 16 vCPUs, summing to 5.8 min.", "r²SCAN+U single point, 2 runs (24 atoms, 75 k-points, spin-polarised): 22 to 37 s each on 4 vCPUs (AMD EPYC).", "UppASD, classical Heisenberg Monte Carlo temperature scan with the model's ground state (4 spins and 48 couplings per cell, supercells of some thousands of spins): 65 s on 16 vCPUs (AMD EPYC).", "Together these used 1.9 vCPU-hours."]}}